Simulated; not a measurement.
{"formula": "TiNiIn", "space_group": "P-62m", "property": "magnetic ordering temperature, exchange couplings and magnons", "method": {"name": "r²SCAN linear response, with a classical Monte Carlo", "program": "The DFT code and UppASD 6.0.2"}, "notes": ["The spins are turned slightly, with all the electrons free to relax, and the energy is mapped on E = −Σ J e·e over pairs of unit vectors, so a positive J favours parallel spins.", "The model leaves out anisotropy, which can hold a collinear order against a small gain.", "The Curie–Weiss temperature is much rougher than an ordering temperature, and can have the wrong sign where couplings compete.", "A coupling's neighbours are the number of such pairs that an atom of its first site has, on average.", "An element's sites are numbered as they come in the structure.", "The remaining notes are on the crystal's structure and ground state.", "r²SCAN can give a metal moments that are too large, or that the real one lacks, and can choose the wrong order."], "caution": "Some of these results are doubtful; see the notes after them.", "values": {"curie_temperature_K": null, "mean_field_temperature_K": null, "curie_weiss_temperature_K": 113, "model_keeps_the_order": false, "magnon_bandwidth_meV": null, "mean_spins_with_what_they_induce_μB": {"Ti": 0.4, "Ni2": 0.39}, "chief_couplings": [{"pair": "Ti–Ni2", "distance_Å": 2.73, "neighbours": 4, "J_meV": 4.5}, {"pair": "Ti–Ni2", "distance_Å": 5.16, "neighbours": 4, "J_meV": 0.6}, {"pair": "Ti–Ti", "distance_Å": 3.1, "neighbours": 2, "J_meV": 6.5}, {"pair": "Ti–Ti", "distance_Å": 3.9, "neighbours": 4, "J_meV": -0.18}, {"pair": "Ti–Ti", "distance_Å": 4.9, "neighbours": 2, "J_meV": -1.6}, {"pair": "Ni2–Ni2", "distance_Å": 3.1, "neighbours": 2, "J_meV": 9.7}, {"pair": "Ni2–Ni2", "distance_Å": 4.2, "neighbours": 3, "J_meV": 1.1}, {"pair": "Ni2–Ni2", "distance_Å": 6.19, "neighbours": 2, "J_meV": -7.5}, {"pair": "Ni2–Ni2", "distance_Å": 9.29, "neighbours": 2, "J_meV": -4.8}]}, "structure": {"cell": {"a": 7.275, "c": 3.096}, "sites": [["Ti", "3f", 0.3889, 0, 0], ["Ni", "1a", 0, 0, 0], ["Ni", "2d", "1/3", "2/3", 0.5], ["In", "3g", 0.7205, 0, 0.5]], "relaxed_in": "r²SCAN", "starting_structure": "a calculated one from the Alexandria database"}, "ground_state": {"method": "r²SCAN", "program": "dft", "energy_above_hull_meV_per_atom": 75, "magnetic_order": "ferromagnetic", "kind_of_order_is_decided_in_this_method": false}, "notes_on_the_results": {"notes": ["In this calculation it is a metal.", "All of one atom's couplings add up to: Ti +27.8, Ni2 +31.5 meV. The model fades them out between 12 and 24 Å, and each sum is of the faded ones, though the chief couplings are given whole.", "Cooled in UppASD, the model ends in a spiral or canted state, 2.2 meV per spin below this order. That gain is 13.0% of the cooled state's energy. In that state the Ni2–Ni2 pairs at 6.19 Å that are parallel in this order have a mean cosine of −0.42, and the Ni2–Ni2 pairs at 9.29 Å that are parallel in this order have a mean cosine of −0.68.", "In a classical Monte Carlo (UppASD) the cooled state orders at 91 K, against 170 K in mean field. Since that state isn't the collinear order that was calculated, neither of its temperatures is given as a value. Couplings from small turns may not hold so far from the calculated order, so they suggest only that turning some spins would lower it. Moments this small change their size as they turn, which the model leaves out, so the temperatures may be wrong by a factor of two or more.", "The response is on a k-mesh of 784 points, with a smearing of 0.1 eV.", "A metal's distant couplings converge slowly. In our test on 142 metals of up to 16 atoms, by the force theorem, a k-mesh 1.5 times as fine, with the couplings faded out by 36 Å, changed the mean-field temperature by a median 1%. It changed those stiffnesses and magnon speeds that we would give as values by a median 3%, and one in ten by over 14%, and it reversed the order's stability against small turns in 9 of the metals.", "The remaining notes are on the crystal's structure and ground state.", "The magnetic order is undecided, since the lowest states are too close to rank with confidence."]}, "run_times": {"this_property": ["r²SCAN single point (9 atoms, 144 k-points, spin-polarised, light settings): 27 s on 4 vCPUs (Intel Xeon).", "r²SCAN single point with exchange couplings (9 atoms, 784 k-points, spin-polarised): 14 min on 16 vCPUs (Intel Xeon).", "UppASD, classical Heisenberg Monte Carlo temperature scan with the model's ground state (5 spins and 5,081 couplings per cell, supercells of some thousands of spins): 6.1 min on 4 vCPUs (AMD EPYC).", "Together these used 4.0 vCPU-hours."]}}